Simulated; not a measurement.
{"formula": "Ta2O5", "space_group": "C2/m", "property": "relaxed structure and formation energy", "method": {"name": "r²SCAN", "program": "dft", "known_error": "On oxides and halides in our tests, it missed measured formation enthalpies by 0.07 eV per atom and volumes by 1% on average. Its competing phases and elements may have used any of our builds. Put on one zero, their energies agreed within 0.13 meV per atom in nine of ten, but about one magnetic run in fifty ended in another state."}, "notes": ["A learned potential took the relaxation's first steps, and DFT finished it. No distortion of lower symmetry was looked for, except any that an order of spins or orbitals brings, so the crystal may be unstable against one.", "The values with spin–orbit coupling rest on a further run, with no atom moved. All the others leave it out.", "The hull is built from a list of measured and predicted phases of these elements, in the same method. Most of those were relaxed by a learned potential and then loosely by DFT, which in a few left the potential's cell as it was.", "In our tests the cohesive energies of 22 transition metals missed by 0.4 eV per atom on average, and a compound carries its elements' errors in proportion.", "A label such as O1 counts that element's sites, in the structure's order.", "The formation energy is relative to bcc Ta and O₂ molecules.", "The gap in r²SCAN is typically 20 to 30% too narrow, by our tests."], "structure": {"cell": {"a": 12.996, "b": 3.836, "c": 3.879, "beta": 90.36}, "sites": [["Ta", "4i", 0.1459, 0, 0.0296], ["O", "2a", 0, 0, 0], ["O", "4i", 0.1491, 0, 0.5081], ["O", "4i", 0.3148, 0, 0.9983]], "relaxed_in": "r²SCAN", "before_relaxation": {"source": "a calculated one from the Open Quantum Materials Database", "space_group": "C2/m", "cell": {"a": 12.986, "b": 3.842, "c": 3.898, "beta": 90.47}, "sites": [["Ta", "4i", 0.1461, 0, 0.0377], ["O", "2a", 0, 0, 0], ["O", "4i", 0.1484, 0, 0.5155], ["O", "4i", 0.3149, 0, 0.9912]]}}, "values": {"formation_energy_eV_per_atom": -3.077, "energy_above_hull_meV_per_atom": 14, "cohesive_energy_eV_per_atom": 7.38, "band_gap_eV": 2.84, "gap_is_direct": false, "least_direct_gap_eV": 3.62, "density_g_per_cm3": 7.59, "volume_Å3_per_atom": 13.81, "magnetic_order": "none", "formation_energy_with_spin_orbit_eV_per_atom": -3.072, "band_gap_with_spin_orbit_eV": 2.81, "least_direct_gap_with_spin_orbit_eV": 3.57, "dimensions_of_bonding": 3, "is_polar": false, "nearest_neighbours_Å": {"Ta–O": 1.86}, "neighbours": {"Ta": "6 O at 1.86 to 2.20 Å [TaO₆ octahedron, uneven bonds, angles 75 to 105°]", "O1": "2 Ta at 1.90 Å (180° apart)", "O2": "2 Ta at 1.86 and 2.02 Å (178° apart)", "O3": "3 Ta (2 at 1.99 and 1 at 2.20 Å)"}, "shortest_distances_of_other_pairs_Å": {"Ta–Ta": 3.32}, "lowest_mixture_of_other_formulas": [{"formula": "Ta12O29", "space_group": "C2/m", "share_of_atoms": 0.651, "formation_energy_eV_per_atom": -3.042, "structure_is_by_analogy": true}, {"formula": "Ta3O8", "space_group": "Pmma", "share_of_atoms": 0.349, "formation_energy_eV_per_atom": -2.861, "structure_is_from": "the Materials Project"}], "energy_above_that_mixture_meV_per_atom": -98}, "measured": ["Measured on Ta2O5 (phase not stated): band gap 3.9 eV.", "Measured on Ta2O5 (Amm2): band gap 4.0 eV (powder, diffuse reflectance).", "Measured on Ta2O5 (phase not stated): band gap 3.85 eV (crystalline).", "Measured on Ta2O5 (rhombic): cohesive energy 7.1745 eV per atom (0 K).", "Measured on Ta2O5 (phase not stated): cohesive energy 7.16 eV per atom (atomization enthalpy at 298 K, from measured heats, thermochemical cycle).", "Measured on Ta2O5 (rhombic): density 8.2 g/cm³.", "Measured on Ta2O5 (phase not stated): density 8.2 g/cm³ (given as specific gravity).", "Measured on Ta2O5 (phase not stated): density 8.2 g/cm³ (printed as specific gravity).", "Measured on Ta2O5 (β): formation enthalpy -489 kcal/mol (powder, 298.15 K, combustion bomb calorimetry).", "Measured on Ta2O5 (phase not stated): formation enthalpy -489 kcal/mol, or -3.029 eV/atom (298 K).", "Measured on Ta2O5 (phase not stated): formation enthalpy -2100 kJ/mol (298 K).", "Measured on Ta2O5 (Pmmm): volume 12.73 Å³/atom (diffraction)."], "notes_on_the_results": {"notes": ["Through its 6 O, Ta shares edges with 2 Ta, and corners with 5 Ta (Ta–O–Ta 150 to 180°).", "The crystal lies 14 meV per atom above another structure of this formula, one built by analogy with a form of Nb₂O₅, in space group C2/c. That structure has a formation energy of −3.090 eV per atom and 12.0 Å³ per atom, and is listed with 14 atoms in its primitive cell. On its own mesh of k-points, that structure's gap is 3.7 eV in r²SCAN.", "The relaxed crystal is itself among the listed phases, one built by analogy with a form of Nb₂O₅.", "No moments survive from a start with parallel spins.", "The band gap is indirect, from the zone-boundary point k = (0.5, 0.5, −0.5) to the zone-boundary point k = (1, 0, 0). The least direct gap lies at a point near k = (0.5, 0, 0). Here k is in the reciprocal axes of the conventional cell."]}, "run_times": {"relaxation_and_ground_state": ["The learned potential PET-MAD, first guess at the structure, which DFT may not use (7 atoms): 13 s on 4 vCPUs (AMD EPYC).", "r²SCAN single point, 3 runs (7 atoms): from 5 s (60 k-points) to 8 s (400 k-points) on 4 vCPUs (AMD EPYC), summing to 19 s.", "r²SCAN relaxation (7 atoms, 100 k-points, 6 steps): 7 s on 4 vCPUs (AMD EPYC).", "r²SCAN single point with band energies, 2 runs (7 atoms, 100 k-points): 5 s (bands at 23 k-points) and 8 s (bands at 164 k-points) on 4 vCPUs (AMD EPYC).", "r²SCAN+SOC single point with band energies (7 atoms, 60 k-points, bands at 11 k-points): 7 s on 4 vCPUs (AMD EPYC).", "Together these used 3.9 vCPU-minutes."]}}